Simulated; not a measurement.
{"formula": "Sc3In3ZrSe8", "space_group": "R-3m", "property": "point defect", "of": {"defect": "Zr vacancy"}, "method": {"name": "HSE06 supercell at one k-point, with the atoms held where r²SCAN+rVV10 left them after a search in PBEsol, and corrected for its size", "program": "VASP 6.6.1, with our DFT code for the band gap and the permittivities, our DFT code for the step to the valence-band top, and pydefect 0.10.1 for the correction", "known_error": "This sort of defect wasn't checked systematically, but donors' levels deeper than 0.1 eV were 0.3 eV from measured ones on average, and anion vacancies' 0.5 eV; those tests had no host whose gap r²SCAN closes. Any check of this hybrid's levels against measurement, here or in the notes, used r²SCAN's step from the supercell's highest filled level to the valence-band top. None was repeated with the hybrid's own step, which is used here. That step is calculated in our DFT code, and is taken to be the same in VASP."}, "notes": ["Charges from +2 to −4 were calculated, in a supercell of 60 atoms whose images lie 11.7 Å apart. There, at one mean-value k-point, away from Γ, VASP relaxed 26 defect structures with PBEsol, and then, with r²SCAN+rVV10, the best at each charge that the defect held. A relaxation stops, often at its first step in the second functional, once it is predicted to gain under 4 meV more in the first or 8 meV in the second, and that gain is counted. One that runs out of steps may have up to 50 meV left. The size correction (after Kumagai and Oba) uses a static permittivity of 26 to 39 by axis, from our DFT code's perturbation theory with r²SCAN. That functional gives this crystal next to no gap, so the permittivity is a rough one, from a coarse k-mesh that avoids the points of high symmetry, and with the response to a field in HSE06.", "At a charge of −2 or above, the vacancy's holes can bond the anions around it in many ways. So further starting structures brought those anions together, or moved one towards the empty site. The most promising new structures, if any, were also relaxed in r²SCAN+rVV10, and count where it finds them clearly lower. A still lower one isn't ruled out.", "A shallow level's depth isn't the hybrid's own, since the model takes its mass and permittivity from the study in r²SCAN."], "caution": "Some of these results are doubtful; see the notes after them.", "structure": {"cell": {"a": 7.719, "c": 22.773}, "sites": [["Sc", "9d", 0.5, 0, 0.5], ["In", "9e", 0.5, 0, 0], ["Zr", "3b", 0, 0, 0.5], ["Se", "6c", 0, 0, 0.2335], ["Se", "18h", 0.1662, 0.8338, 0.568]], "relaxed_in": "r²SCAN+rVV10", "starting_structure": "a calculated one from the Alexandria database"}, "values": {"host_band_gap_eV": 0.29, "stable_charges": null, "transition_levels": [{"charges": "0/-1", "above_valence_band_eV": 0.0, "below_conduction_band_eV": 0.29, "kind": "shallow acceptor"}, {"charges": "-1/-2", "above_valence_band_eV": 0.01, "below_conduction_band_eV": 0.28, "kind": "shallow acceptor"}, {"charges": "-2/-3", "above_valence_band_eV": null, "below_conduction_band_eV": null}, {"charges": "-3/-4", "above_valence_band_eV": null, "below_conduction_band_eV": null}]}, "ground_state": {"method": "r²SCAN+rVV10", "program": "our DFT code", "energy_above_hull_meV_per_atom": 26, "magnetic_order": "none"}, "notes_on_the_results": {"notes": ["VASP then ran HSE06 on two of the defect's structures and on the perfect cell, with the atoms held. Those are the states that were stable in r²SCAN or might become so, and the hybrid hasn't tested any other charge. The valence-band top is the perfect cell's highest level, moved by HSE06's own step from its k-point to the true top, and the gap of 0.3 eV is HSE06's by our DFT code. The step from the perfect cell's highest filled level to the valence-band top is 0.70 eV, by two HSE06 runs in our DFT code on r²SCAN+rVV10's structures: the perfect supercell at its one k-point, and the crystal's own cell on a k-mesh. Having only one k-point shifts that level, usually downwards through the exact exchange, and counting the step from it cancels that error.", "A hybrid can put a charge's structures and spins in another order than r²SCAN+rVV10 does, and tends to favour bonds between anions. So any other one that r²SCAN+rVV10 had relaxed was to be repeated too, if by r²SCAN+rVV10's differences of energy it would come within 0.2 eV of being stable in HSE06, within 0.5 eV at a charge that HSE06 hadn't yet run, or within 0.8 eV where it has more such bonds than r²SCAN+rVV10's choice. None came so near.", "The level (0/−1) is shallow: no deeper state of its hole was found, and a hydrogen-like model with a calculated band mass of 0.22 free-electron masses binds it by under 0.01 eV. (−1/−2) is shallow: no deeper state of its hole was found, and a hydrogen-like model with a calculated band mass of 0.22 free-electron masses binds it by roughly 0.014 eV.", "At a charge of −4, its 6 nearest Se (at first 2.71 Å away) move about 0.2 Å outwards.", "In HSE06 some of the charge is in a band at a charge of −3, so that state is left out.", "A state at a charge of −3 isn't counted, since some of the charge is in a band.", "With so narrow a gap in r²SCAN the bands are far from parabolic, so the band mass is rough, and so is a shallow level's depth.", "The study in r²SCAN has these doubts, which the hybrid hasn't tested. With the Fermi level at the conduction-band bottom, Sc on Zr's site and a distant vacancy of Sc together cost 1.1 eV less, so there this vacancy may turn into such a pair.", "Separate calculations, on this crystal or similar ones, suggest that, at a charge of 0, −1, −2, −3 or −4, the vacancy may have a lower structure than this search found, in which an atom of another element has left its own site for the empty one. So the values that this is estimated to change most aren't given, and others may be off by some tenths of an eV. The other values and notes are for the structures that were found, which may persist behind a barrier that wasn't calculated.", "The remaining notes are on the crystal's structure and ground state.", "The ground state's bands, in r²SCAN+rVV10, touch or overlap only slightly, and that functional can close a real gap."]}, "run_times": {"this_property": ["Our DFT code, r²SCAN single point, 2 runs (15 atoms): 10 s (25 k-points) and 17 s (100 k-points) on 4 vCPUs (AMD EPYC).", "Our DFT code, r²SCAN single point (15 atoms, 245 k-points): 9 s on 16 vCPUs (AMD EPYC).", "Our DFT code, r²SCAN single point with band energies, 2 runs (15 atoms, 4×4×4 k-mesh): 11 s (bands at 51 k-points) and 30 s (bands at 249 k-points) on 16 vCPUs (AMD EPYC).", "Our DFT code, r²SCAN single point with band energies, 2 runs (15 atoms, 4×4×4 k-mesh): 16 s (bands at 7 k-points) and 23 s (bands at 17 k-points) on 4 vCPUs (AMD EPYC).", "Our DFT code, HSE06 single point with band energies, 2 runs (15 atoms, 50 k-points): 2.0 min (bands at 1 k-point) and 4.1 min (bands at 3 k-points) on 16 vCPUs.", "Our DFT code, r²SCAN single point with band energies (15 atoms, 4×4×4 k-mesh, bands at 4 k-points): 20 s on 4 vCPUs (Intel Xeon).", "Our DFT code, r²SCAN DFPT permittivity and Born charges with their ground state (15 atoms, 25 k-points): 6.4 min on 16 vCPUs (Intel Xeon).", "Our DFT code, HSE06 DFPT permittivity and Born charges with their ground state (15 atoms, 25 k-points): 63 min on 32 vCPUs (Intel Xeon).", "Our DFT code, r²SCAN DFPT Γ-point phonons with their ground state (15 atoms, 25 k-points): 32 min on 16 vCPUs (Intel Xeon).", "pydefect, finite-size charge corrections, 24 runs: 1 to 3 s each on 4 vCPUs (AMD EPYC), summing to 60 s.", "Our DFT code, HSE06 single point of the perfect supercell for the step to the valence-band top (60 atoms, 1 k-point): 61 s on 16 vCPUs (Intel Xeon).", "Our DFT code, HSE06 single point with band edges for the step to the valence-band top (15 atoms, 64 k-points): 62 s on 16 vCPUs (Intel Xeon).", "Its runs, timed or not, include those on the perfect crystal, and the semilocal search for the defect's structures."]}}